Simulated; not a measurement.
{"formula": "RbMg(NH)(NH2)", "space_group": "Pnma", "property": "spin–orbit splittings at the band edges", "method": {"name": "r²SCAN with spin–orbit coupling", "program": "dft", "known_error": "In our tests on 11 semiconductors with no atom heavier than tellurium, r²SCAN's split-off energies were typically 5% under the measured ones (in Carrier and Wei, arXiv:cond-mat/0403409), while its gaps are usually too narrow, and its spin splittings have had only one test against measurement (Sakano et al., arXiv:1205.3005)."}, "notes": ["The bands, and so the gap, were made self-consistent with spin–orbit coupling, with no atom moved.", "The crystal has an inversion, which with time reversal keeps every level twofold, so no band's spins are split.", "The remaining notes are on the crystal's structure and ground state.", "The gap in r²SCAN+rVV10 is typically 20 to 30% too narrow, by our tests."], "structure": {"cell": {"a": 9.352, "b": 3.695, "c": 9.988}, "sites": [["Rb", "4c", 0.1799, 0.25, 0.1229], ["Mg", "4c", 0.4802, 0.25, 0.8938], ["N", "4c", 0.0586, 0.25, 0.8017], ["N", "4c", 0.1147, 0.25, 0.4388], ["H", "4c", 0.2225, 0.25, 0.4232], ["H", "8d", 0.1196, 0.0351, 0.8308]], "relaxed_in": "r²SCAN+rVV10", "starting_structure": "a calculated one from the Open Quantum Materials Database"}, "values": {"r²SCAN_gap_without_the_coupling_eV": 2.42, "r²SCAN_gap_with_the_coupling_eV": 2.42, "valence_top_at": "Γ", "conduction_bottom_at": "Γ", "valence_spin_splitting_meV": 0, "valence_spin_splitting_coefficient_α_eV_Å": 0, "conduction_spin_splitting_meV": 0, "conduction_spin_splitting_coefficient_α_eV_Å": 0}, "ground_state": {"method": "r²SCAN+rVV10", "program": "dft", "energy_above_hull_meV_per_atom": 0, "magnetic_order": "none"}, "notes_on_the_results": {"notes": ["Without the coupling, neither edge is a threefold level that lies clear of the other bands, so no split-off energy is given."]}, "run_times": {"this_property": ["r²SCAN single point (28 atoms, 36 k-points): 26 s on 4 vCPUs (Intel Xeon).", "r²SCAN single point (28 atoms, 126 k-points): 16 s on 16 vCPUs (Intel Xeon).", "r²SCAN single point with band energies (28 atoms, 36 k-points, bands at 66 k-points): 13 s on 16 vCPUs (Intel Xeon).", "r²SCAN single point with band energies (28 atoms, 36 k-points, bands at 4 k-points): 25 s on 4 vCPUs (Intel Xeon).", "r²SCAN+SOC single point with band energies (28 atoms, 36 k-points, with a search for the band edges over many further k-points): 17 s on 16 vCPUs (Intel Xeon).", "Together these used 16 vCPU-minutes."]}}